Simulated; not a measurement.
{"material": "amorphous Sc₂O₃", "defect": "Al in place of Sc", "method": "These results are calculated by density functional theory, in the hybrid HSE06 unless a key names another functional. The film is modelled by 6 periodic cells, with no surface, which were chosen from 11 for a low energy and a wide gap. First the learned potential PET-MAD-S 1.6 quenched them from the melt at about 300 K/ps, with springs to keep hot anions from pairing. r²SCAN then aged each by keeping whichever of over 100 local disturbances lowered it, and r²SCAN+rVV10 relaxed it to zero stress. Plain r²SCAN then relaxed its atoms once more. Each site is a random Sc atom of a cell. The film only relaxes about the defect, and isn't melted or annealed with it, so an impurity that was there during growth may be bonded otherwise. Our plane-wave PAW DFT code relaxed each charge at fixed volume and spin, first in r²SCAN (500 eV) from distorted starts and from the neighbouring charges' structures, and then in HSE06 (450 eV) from the best of those, at Γ. Spin–orbit coupling and zero-point motion are left out. Charged cells have Kumagai and Oba's correction, and vertical levels that of Gake et al., both in our own code, with the film's dielectric constants from perturbation theory in r²SCAN, at Γ in one to three of its cells.", "known_error": "In our tests, mostly on vacancies, H and main-group guests in oxides and nitrides, a site's thermodynamic level in HSE06 moved by 0.05 eV in VASP at the same structures (root mean square), by 0.2 in a cell four times as large, and by 0.2 with 60% more starts, which moved a mean of six sites by 0.1. Most hardly moved, and a few by 1 eV or more. Those starts moved HSE06's vertical levels by 0.4 eV, and formation energies in both HSE06 and r²SCAN by 0.2, apart from two sites in Si₃N₄. Where we compared them, HSE06's gaps of such cells lay from about 1.5 eV under measured ones (SiO₂ and AlN) to about 1 over (Nb₂O₅), so whether a level near an edge is in a real film's gap isn't settled.", "check_against_measurements": "In HSE06, eleven vertical levels in amorphous oxides were 0.9 eV from measured absorption, photoemission and detrapping energies (root mean square), which misses our bar of 0.6, though an absorption also has the attraction that these leave out. The error in a change was 1.2 eV, against 2.1 for predicting none. HSE06's thermodynamic levels in two silicate glasses failed against redox potentials in melts: under 80% of pairs were in order, and changes were worse than predicting none. A melt compensates each charge and these cells don't, and the errors follow the defect's charge, by about 1 eV for each unit.", "definitions": "A level is the Fermi level at which two relaxed charges are equal in energy, whatever barrier lies between them. A vertical level keeps the atoms of its first charge, and has no attraction between electron and hole. Each method's edges are its own highest filled and lowest empty levels of the same cell with nothing added. They can be tail states, and they and the film's own traps can lie on the miscoordinated atoms that a fast quench leaves. U is the level at which a charge gains an electron less that at which it loses one. It is given only at sites where every carrier is on or beside the defect, and the spin on the Al changes in both steps with no bond between anions made or broken, so its mean needn't be the difference of the mean levels. A carrier counts as spread if under about half of it lies in a sphere of 15 atoms' volume. So small a cell can't hold a shallow, hydrogen-like state. A state with no unpaired electron is spin-restricted. Each method has its own state of each charge, which is the lowest that it found, except that one with a spread carrier has to be 0.7 eV lower to count, and one with a carrier trapped elsewhere 0.5 eV. Charges that weren't tried can be lower, as the film itself can trap further carriers. A bond is any contact within 0.45 Å of the covalent radii's sum that no third atom bridges at over 80°. Formation energies have the Fermi level at the method's own valence edge, and exchange atoms with fcc Al and hcp Sc. They leave out what the glass itself gained, where undoing the defect shows a gain. If the Al held all the change, its formal valence would be the charge plus 3. An atom's spin or share is that in its Voronoi cell.", "charges_tried": ["+1", "0", "−1"], "site": "4 of 6", "place_angstrom": [3.46, 1.41, 4.06], "bonds_of_the_Sc_that_was_there_in_r2scan": "O at 2.04, O at 2.08, O at 2.09, O at 2.10, O at 2.19, O at 2.19 Å", "the_host_cells_atoms_by_number_of_bonds_in_r2scan": {"O": {"3": 13, "4": 43, "5": 7}, "Sc": {"5": 8, "6": 32, "7": 2}}, "structure_before_relaxing_made_from_the_r2scan_host": {"lattice_angstrom": [[11.027, -0.122, -0.189], [-0.12, 10.62, 0.17], [-0.19, 0.171, 10.776]], "positions_angstrom": {"O1": [2.89, 3.08, 10.77], "O2": [1.71, 7.63, 6.31], "O3": [9.1, 9.19, 2.52], "O4": [2.95, 7.36, 9.34], "O5": [10.65, 0.15, 7.75], "O6": [8.34, 1.77, 1.38], "O7": [5.42, 10.42, 2.35], "O8": [5.38, 1.63, 0.07], "O9": [8.6, 3.64, 9.01], "O10": [4.48, 5.34, 0.27], "O11": [9.45, 4.36, 0.92], "O12": [4.14, 10.11, 10.25], "O13": [6.62, 3.95, 1.01], "O14": [6.63, 7.41, 5.62], "O15": [5.94, 8.07, 9.3], "O16": [0.76, 5.6, 4.47], "O17": [7.19, 2.51, 3.78], "O18": [2.58, 1.16, 2.16], "O19": [5.64, 10.41, 7.6], "O20": [5.43, 2.51, 8.28], "O21": [4.78, 2.36, 5.37], "O22": [0.58, 3.05, 1.67], "O23": [3.97, 7.84, 4.57], "O24": [7.42, 6.65, 0.58], "O25": [2.36, 10.09, 7.26], "O26": [10.72, 2.45, 6.21], "O27": [9.4, 1.03, 9.89], "O28": [2.3, 2.55, 6.88], "O29": [0.96, 5.65, 10.34], "O30": [1.84, 0.39, 9.85], "O31": [2.12, 5.39, 2.17], "O32": [0.4, 8.61, 9.09], "O33": [4.26, 7.55, 1.46], "O34": [9.73, 8.74, -0.01], "O35": [9.16, 7.34, 4.22], "O36": [3.1, 5.13, 5.84], "O37": [6.96, 10.06, 10.73], "O38": [10.52, 9.24, 5.62], "O39": [3.54, 4.68, 8.58], "O40": [1.35, 8.22, 3.77], "O41": [11.09, 0.06, 1.25], "O42": [9.83, 6.76, 6.66], "O43": [10.41, 6.72, 1.72], "O44": [6.25, 4.98, 9.05], "O45": [6.51, 7.95, 2.59], "O46": [0.88, 5.03, 7.56], "O47": [1.72, 0.42, 4.64], "O48": [4.54, 7.12, 7.3], "O49": [4.6, 2.7, 2.71], "O50": [0.0, 3.03, 9.31], "O51": [5.93, 4.58, 6.08], "O52": [9.88, 0.93, 3.95], "O53": [4.34, 10.42, 4.97], "O54": [9.8, 3.81, 3.63], "O55": [8.12, 8.81, 7.96], "O56": [1.45, 8.19, 0.75], "O57": [7.37, 5.39, 3.35], "O58": [1.94, 3.0, 3.96], "O59": [8.65, 4.44, 6.41], "O60": [4.61, 5.44, 3.57], "O61": [9.11, 6.43, 9.35], "O62": [7.87, 1.87, 6.7], "O63": [7.07, 10.08, 5.03], "Sc64": [2.46, 9.35, 9.08], "Sc65": [-0.14, 10.44, 10.15], "Sc66": [5.54, 8.98, 0.95], "Sc67": [8.99, 9.73, 4.45], "Sc68": [4.95, 6.31, 5.55], "Sc69": [5.68, 6.03, 1.89], "Sc70": [2.48, 6.34, 7.51], "Sc71": [3.37, 0.88, 0.34], "Sc72": [5.64, 3.76, 4.16], "Sc73": [2.7, 3.39, 2.0], "Sc74": [1.22, 3.93, 5.71], "Sc75": [6.25, 1.68, 1.88], "Sc76": [0.05, 4.94, 2.54], "Sc77": [2.6, 6.38, 3.9], "Sc78": [10.13, 2.63, 0.06], "Sc79": [8.93, -0.09, 0.85], "Sc80": [6.15, 0.87, 5.85], "Sc81": [5.58, 9.08, 4.0], "Sc82": [7.86, 8.22, 9.87], "Sc83": [9.63, 1.86, 7.99], "Sc84": [1.66, 4.04, 9.36], "Sc85": [8.2, 3.71, 2.39], "Sc86": [0.03, 7.37, 5.23], "Sc87": [7.08, 3.67, 7.59], "Sc88": [2.77, 6.6, 0.54], "Sc89": [10.04, 8.7, 7.46], "Sc90": [0.25, 8.77, 2.19], "Sc91": [6.23, 8.53, 7.34], "Sc92": [-0.27, 7.25, 10.59], "Sc93": [9.09, 2.5, 4.99], "Sc94": [2.58, 9.24, 5.36], "Sc95": [4.05, 3.46, 6.97], "Sc96": [4.89, 3.71, 10.18], "Sc97": [5.78, 0.57, 9.27], "Sc98": [9.92, 5.15, 7.85], "Sc99": [8.43, 7.24, 2.36], "Sc100": [8.11, 6.07, 5.29], "Sc101": [7.8, 5.11, 10.37], "Sc102": [4.82, 6.47, 9.22], "Sc103": [1.11, 0.87, 6.58], "Sc104": [0.62, 1.41, 3.02], "Al105": [3.46, 1.41, 4.06]}}, "gap_in_hse06_ev": 5.51, "gap_in_r2scan_ev": 4.25, "levels": [{"charges": "+1/0", "above_valence_edge_in_hse06_ev": 0.76, "below_conduction_edge_in_hse06_ev": 4.75, "above_valence_edge_in_r2scan_ev": 0.15, "notes_on_hse06": ["Here the spin changes on the atoms beside the Al, and hardly on the Al itself."]}, {"charges": "0/−1", "above_valence_edge_in_hse06_ev": 5.17, "below_conduction_edge_in_hse06_ev": 0.35, "above_valence_edge_in_r2scan_ev": 4.15, "notes_on_hse06": ["Here a carrier lies mainly on the film's atoms beyond the defect's first neighbours at charge −1, in a trap that the film has anyway or that the defect made."]}], "vertical_levels": [{"from_charge": "+1", "to_charge": "0", "above_valence_edge_in_hse06_ev": 2.45, "below_conduction_edge_in_hse06_ev": 3.07}], "states_in_hse06": [{"charge": "+1", "unpaired_electrons": 1, "carriers": "on or beside the defect", "lowest_of_the_charges_tried_at_fermi_levels": "below 0.76 eV", "formation_energy_in_r2scan_ev": 1.56, "correction_included_in_hse06_ev": -0.02, "bonds_of_the_added_Al": "O at 1.86, O at 1.87, O at 1.88, O at 1.96, O at 1.97, O at 2.09 Å", "atoms_with_most_spin": [{"atom": "O18", "spin": 0.64, "from_the_added_atom_angstrom": 2.0, "bonds": "Al at 1.96, Sc at 2.10, Sc at 2.31, Sc at 2.45 Å"}, {"atom": "O49", "spin": 0.32, "from_the_added_atom_angstrom": 2.1, "bonds": "Al at 2.09, Sc at 2.15, Sc at 2.16, Sc at 2.22 Å"}], "other_minima": [{"uncorrected_energy_over_this_in_hse06_ev": 0.32, "unpaired_electrons": 1}], "unpaired_electrons_tried_in_either_method": [1], "starts": {"HSE06": 3, "r²SCAN": 9}, "largest_force_ev_per_angstrom": 0.021, "relaxed_positions_of_atoms_that_moved_over_0.15_angstrom": {"O7": [5.39, 10.4, 2.12], "O14": [6.75, 7.21, 5.78], "O17": [7.03, 2.51, 3.78], "O18": [2.74, 1.12, 2.27], "O21": [4.46, 2.27, 5.32], "O27": [9.53, 1.05, 9.97], "O28": [2.21, 2.64, 7.08], "O41": [11.21, 0.03, 1.41], "O49": [4.39, 2.47, 2.68], "O51": [5.8, 4.41, 6.05], "O53": [4.2, 10.55, 4.69], "O63": [6.92, 10.0, 4.96], "Sc66": [5.6, 8.9, 0.78], "Sc72": [5.41, 3.63, 4.17], "Sc80": [6.04, 0.84, 5.75], "Sc81": [5.42, 9.17, 3.79], "Sc104": [0.49, 1.43, 3.18], "Al105": [3.29, 1.44, 4.12]}}, {"charge": "0", "unpaired_electrons": 0, "lowest_of_the_charges_tried_at_fermi_levels": "above 0.76 eV and below 5.17 eV", "formation_energy_in_r2scan_ev": 1.71, "bonds_of_the_added_Al": "O at 1.87, O at 1.93, O at 1.93, O at 1.94, O at 1.99, O at 2.09 Å", "unpaired_electrons_tried_in_either_method": [0], "starts": {"HSE06": 1, "r²SCAN": 9}, "largest_force_ev_per_angstrom": 0.016, "relaxed_positions_of_atoms_that_moved_over_0.15_angstrom": {"O7": [5.37, 10.41, 2.14], "O14": [6.74, 7.25, 5.76], "O21": [4.51, 2.28, 5.33], "O28": [2.23, 2.66, 7.1], "O47": [1.79, 0.54, 4.72], "O51": [5.81, 4.45, 6.09], "O53": [4.23, 10.57, 4.68], "O63": [6.95, 10.04, 4.95], "Sc66": [5.56, 8.92, 0.8], "Sc72": [5.47, 3.67, 4.17], "Sc81": [5.45, 9.18, 3.81]}}, {"charge": "−1", "unpaired_electrons": 1, "carriers": "some trapped elsewhere in the film", "lowest_of_the_charges_tried_at_fermi_levels": "above 5.17 eV", "formation_energy_in_r2scan_ev": 5.85, "correction_included_in_hse06_ev": 0.2, "bonds_of_the_added_Al": "O at 1.86, O at 1.91, O at 1.93, O at 1.95, O at 1.98, O at 2.11 Å", "atoms_with_most_spin": [{"atom": "Sc85", "spin": 0.28, "from_the_added_atom_angstrom": 5.5, "bonds": "O at 2.07, O at 2.07, O at 2.10, O at 2.17, O at 2.19, O at 2.28 Å"}, {"atom": "Sc75", "spin": 0.25, "from_the_added_atom_angstrom": 3.6, "bonds": "O at 2.01, O at 2.10, O at 2.13, O at 2.14, O at 2.32, O at 2.57 Å"}, {"atom": "Sc72", "spin": 0.11, "from_the_added_atom_angstrom": 3.1, "bonds": "O at 2.04, O at 2.06, O at 2.08, O at 2.08, O at 2.11, O at 2.62 Å"}], "unpaired_electrons_tried_in_either_method": [1], "starts": {"HSE06": 2, "r²SCAN": 11}, "largest_force_ev_per_angstrom": 0.037, "relaxed_positions_of_atoms_that_moved_over_0.15_angstrom": {"O7": [5.24, 10.42, 2.07], "O14": [6.76, 7.22, 5.79], "O17": [7.13, 2.39, 4.08], "O19": [5.65, 10.44, 7.45], "O21": [4.5, 2.31, 5.3], "O28": [2.24, 2.68, 7.13], "O30": [1.88, 0.33, 9.98], "O47": [1.78, 0.56, 4.73], "O53": [4.2, 10.6, 4.66], "O63": [6.93, 10.0, 4.91], "Sc66": [5.55, 8.93, 0.76], "Sc71": [3.47, 0.81, 0.46], "Sc80": [6.14, 0.94, 5.65], "Sc81": [5.39, 9.22, 3.75], "Sc103": [1.19, 0.98, 6.68]}}]}